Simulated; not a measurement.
{"formula": "Cd2ZnS3", "space_group": "Imm2", "property": "point defect", "of": {"defect": "Zn vacancy"}, "method": {"name": "HSE06 supercell at one k-point, with the atoms held where r²SCAN left them after a search in PBEsol, and corrected for its size", "program": "VASP 6.6.1, with our DFT code for the band gap and the permittivities, and pydefect 0.10.1 for the correction", "known_error": "This sort of defect wasn't checked systematically, but donors' levels deeper than 0.1 eV were 0.3 eV from measured ones on average, and anion vacancies' 0.5 eV; it binds localised holes less deeply than our study in r²SCAN, by up to 2 eV in the widest gaps."}, "notes": ["Charges from +4 to −2 were calculated, in a supercell of 48 atoms whose images lie 9.9 Å apart. There, at one mean-value k-point, away from Γ, VASP relaxed 44 defect structures with PBEsol, and then, with r²SCAN, the best at each charge that the defect held. A relaxation stops, often at its first step in the second functional, once it is predicted to gain under 4 meV more in the first or 8 meV in the second, and that gain is counted. One that runs out of steps may have up to 50 meV left. The size correction (after Kumagai and Oba) uses a static permittivity of 8.9 to 9.2 by axis.", "At a charge of 0 or above, the vacancy's holes can bond the anions around it in many ways. So further starting structures brought those anions together, or moved one towards the empty site. The most promising new structures, if any, were also relaxed in r²SCAN, and count where it finds them clearly lower. A still lower one isn't ruled out.", "Only the nearest neighbours are listed, so longer bonds may be left out.", "The remaining notes are on the crystal's structure and ground state.", "The gap in r²SCAN is typically 20 to 30% too narrow, by our tests."], "caution": "Some of these results are doubtful; see the notes after them.", "structure": {"cell": {"a": 4.013, "b": 12.119, "c": 5.743}, "sites": [["Cd", "4d", 0, 0.3368, 0], ["Zn", "2a", 0, 0, 0.0013], ["S", "2b", 0, 0.5, 0.7219], ["S", "4d", 0, 0.1578, 0.7689]], "relaxed_in": "r²SCAN", "starting_structure": "a calculated one from the Alexandria database"}, "values": {"host_band_gap_eV": 2.37, "stable_charges": [2, 0, -2], "transition_levels": [{"charges": "+2/0", "above_valence_band_eV": 0.79, "below_conduction_band_eV": 1.57}, {"charges": "0/-2", "above_valence_band_eV": 1.03, "below_conduction_band_eV": 1.33}]}, "ground_state": {"method": "r²SCAN", "program": "our DFT code", "energy_above_hull_meV_per_atom": 12, "magnetic_order": "none"}, "notes_on_the_results": {"notes": ["VASP then ran HSE06 on eight of the defect's structures and on the perfect cell, with the atoms held. Those are the states that were stable in r²SCAN or might become so, and the hybrid hasn't tested any other charge. The valence-band top is the perfect cell's highest level, moved by r²SCAN's step from its k-point to the true top, and the gap of 2.4 eV is HSE06's by our DFT code.", "As the Fermi level rises through the gap, the defect's charge goes from +2 to 0, then −2. (+2/0) lies 0.79 eV above the valence-band top and 1.57 eV below the conduction-band bottom. It takes more than one electron at once (negative U), and there the charge +1 lies 0.48 eV higher. (0/−2) lies 1.03 eV above the valence-band top and 1.33 eV below the conduction-band bottom. It takes more than one electron at once (negative U), and there the charge −1 lies 0.16 eV higher.", "Counting from the valence-band top, the study from r²SCAN's energies, in the same gap, has (+2/−1) unsettled at 0.67 eV; (−1/−2) at 1.18 eV. That study's energy at a charge of −1 isn't plain r²SCAN's, whose self-interaction tends to spread a carrier. The trapped hole's energy is taken from its orbital, as calculated in the same structure without that carrier.", "At a charge of −2, its 4 nearest S (at first 2.33 to 2.37 Å away) move about 0.05 Å inwards. At a charge of 0, one S atom nearby moves 1.0 Å, and then has 1 S at 2.10 Å, while one other S atom moves 1.0 Å. At a charge of +2, one S atom nearby moves 2.2 Å, into the empty site, and then has 2 S at 2.09 Å.", "With self-interaction taken out, the study in r²SCAN traps a hole 1.18 eV from the valence-band top, at a charge of −1. Methods can differ by half an eV or more on such a carrier, even on one structure."]}, "run_times": {"this_property": ["Our DFT code, r²SCAN single point (6 atoms, 64 k-points): 4 s on 4 vCPUs (Intel Xeon 6975P-C).", "Our DFT code, HSE06 single point (6 atoms, 72 k-points): 13 s on 16 vCPUs (AMD EPYC).", "Our DFT code, r²SCAN single point with band energies (6 atoms, 135 k-points, bands at 4 k-points): 7 s on 4 vCPUs (Intel Xeon 6975P-C).", "Our DFT code, r²SCAN DFPT Γ-point phonons, permittivity and Born charges with their ground state (6 atoms, 120 k-points, 540-point k-mesh for the density and further k-points of its own for the field's response): 2.2 min on 4 vCPUs (Intel Xeon 6975P-C).", "pydefect, finite-size charge corrections, 55 runs: 1 to 4 s each on 4 vCPUs, summing to 2.5 min.", "Its runs, timed or not, include those on the perfect crystal, and the semilocal search for the defect's structures."]}}